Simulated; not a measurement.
{"formula": "LaRh3Bi2", "space_group": "P2_1/m", "property": "electric field gradients and quadrupole couplings", "method": {"name": "r²SCAN", "program": "dft", "known_error": "In our tests on 74 crystals, 83 quadrupole couplings of various elements lay typically 10% from the measured ones, and within 25% four times in five, though small ones can be far off."}, "notes": ["The gradients are for atoms at rest. Vzz is the tensor's principal value of largest size. A coupling is the size of eQVzz/h, for the isotope's tabulated quadrupole moment Q (Stone, IAEA, INDC(NDS)-0833, 2021, and for Bi arXiv:2503.19488). A site's number counts its element's sites in the structure's order. The gradients are calculated with harder PAW data than usual, which can change the gradients at elements other than Bi by about a tenth.", "Spin–orbit coupling is left out, which can move the gradients at and beside Bi. In our tests it moved some heavy elements' by next to nothing, and Bi's in Bi₂Se₃ by over half."], "caution": "Some of these results are doubtful; see the notes after them.", "structure": {"cell": {"a": 4.788, "b": 5.175, "c": 10.617, "beta": 91.07}, "sites": [["La", "2e", 0.2407, 0.25, 0.2167], ["Rh", "2e", 0.2573, 0.25, 0.6116], ["Rh", "2e", 0.7656, 0.25, 0.7413], ["Rh", "2e", 0.8019, 0.25, 0.0169], ["Bi", "2e", 0.2783, 0.25, 0.8782], ["Bi", "2e", 0.752, 0.25, 0.4816]], "relaxed_in": "r²SCAN", "starting_structure": "a calculated one from the Alexandria database"}, "values": {"sites": {"La": {"Vzz_1e21_V_per_m2": -2.61, "asymmetry": 0.65, "isotope": "139La", "quadrupole_coupling_size_MHz": 13.0, "highest_NQR_line_MHz": 2.66}, "Rh1": {"Vzz_1e21_V_per_m2": -6.41, "asymmetry": 0.51}, "Rh2": {"Vzz_1e21_V_per_m2": 17.5, "asymmetry": 0.35}, "Rh3": {"Vzz_1e21_V_per_m2": 3.65, "asymmetry": 0.14}, "Bi1": {"Vzz_1e21_V_per_m2": 18.0, "asymmetry": 0.8, "Vzz_axis": "at 79° to its shortest bond (to Rh)", "isotope": "209Bi", "quadrupole_coupling_size_MHz": 183, "highest_NQR_line_MHz": 28.9}, "Bi2": {"Vzz_1e21_V_per_m2": 34.3, "asymmetry": 0.58, "Vzz_axis": "along b", "isotope": "209Bi", "quadrupole_coupling_size_MHz": 350, "highest_NQR_line_MHz": 56.7}}}, "ground_state": {"method": "r²SCAN", "program": "dft", "energy_above_hull_meV_per_atom": 68, "magnetic_order": "none"}, "notes_on_the_results": {"notes": ["By Löwdin's projections, Bi1's p orbital along the axis of Vzz holds 1.06 electrons, and the two across it 1.12 each on average; Bi2's p orbital along the axis of Vzz holds 0.95 electrons, and the two across it 1.13 each on average. These counts move charge from anions to cations, so they compare only between sites with like neighbours, and to about 0.03 electron. In our tests an imbalance of under 0.2 electron followed the gradient poorly.", "At La, Rh1, Rh2 and Rh3, a coarser mesh of k-points may change the gradient by up to a quarter, or by 0.04 × 10²¹ V/m² where it is small."]}, "run_times": {"this_property": ["r²SCAN single point with electric field gradients, 2 runs (12 atoms, 800 eV cutoff): 84 s (336 k-points) and 3.5 min (720 k-points) on 16 vCPUs (Intel Xeon).", "r²SCAN single point (12 atoms, 336 k-points): 51 s on 16 vCPUs (Intel Xeon).", "Together these used 93 vCPU-minutes."]}}